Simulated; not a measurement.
{"film": "amorphous In–Ga oxide (In:Ga = 2:1)", "defect": "one added H", "series": "Added H atoms in amorphous In–Ga oxide (In:Ga = 2:1), from site to site", "method": "Plane-wave PAW DFT in our DFT code, at the one k-point (¼, ¼, ¼) and at the film's own fixed lattice. r²SCAN found the structures, with the middle of a smooth cutoff at 330 eV in the searches and then at 540 eV. HSE06, DD-PBE0 and HISS are single points at those structures, at 510 eV. DD-PBE0 has 1/ε∞ = 0.259 of exact exchange, by the film's calculated ε∞, and HISS is a double range-separated hybrid. An even number of electrons was relaxed without spin, and then tested for a lower magnetic state in r²SCAN, but in the hybrids only at saddles with a narrow gap. \"HSE06, relaxed\" is no single point, but has each structure converged again in HSE06. At each charge DFT relaxed starting structures about the site, and for a full shell that stayed there a learned potential proposed more. The lowest form at the site was taken, which needn't be the lowest in the cell. Where hops were searched, it then settled, step by step, into any lower minimum that it reaches with its electrons kept, either over less than 0.2 eV or, if that minimum is no hop away, by a way no higher than its lowest hop. Values are for the settled form unless they say otherwise. H was searched throughout one sphere, of radius 3.5 Å about an O, so its forms lie at different places. At +1 it's a hydroxyl. At −1 it was searched as H⁻ on metal, and separately as a hydroxyl beside two electrons that metals trap within 4.2 Å of the H, and a level takes the lower of those in each method unless it says otherwise. That second search mostly began by drawing two metals together as the O between them made way. It had no learned potential, hops or settling, so how fast its form arises is unknown, and charge 0 wasn't started from it. A formation energy has the Fermi level at the conduction edge, counts O from ½O₂ and H from ½H₂ at rest, and has Kumagai and Oba's correction for a charge's images. A level (q/q′) is the Fermi level at which those charges tie. Levels are counted from the same method's conduction edge in the perfect cell, with its atoms at rest, so a negative one is in the gap and a positive one in the band. That edge is at Γ, from a 2×2×2 mesh. Electrons that spread over more than a quarter of the atoms are the band's, and give no value. Atoms' shares and charges, lengths and harmonic wavenumbers are r²SCAN's. A free energy adds the ideal gas and three modes for each atom that comes or goes, and no other change in the film's vibrations or edges. To see whether the glass itself had relaxed, each full shell's form was undone, with any missing O put back in the best of up to 25 holes. A form one hop away wasn't, and may include such a gain. It's the end of one of the lowest few hops, and others may end lower. In, Ga and Zn count as bonded to O within 2.65, 2.35 and 2.5 Å, and to H within 2.45, 2.2 and 2.25. A bond to O is broken or made if it passes that by 0.15 Å on both sides. Coordinates are in Å from the O, the vacant site, the H or the middle of two H.", "film's_making": "The film is modelled by 8 cubic, periodic and stoichiometric cells of 180 atoms, with no surface and no hydrogen of their own. A learned potential cooled each from a melt, at 10 K/ps from 1,900 to 700 K, at no pressure. r²SCAN relaxed the cells to zero pressure, though a cube keeps a shear stress of about 1 GPa, and aged them: it put a vacancy (neutral, and +2) or a proton at each O, or a hydride beside each metal atom, relaxed, undid that and relaxed again, and kept any form that was over 0.04 eV lower with no O–O or metal–metal bond. A wider search can still find lower ones. A sputtered or ALD film isn't made so, and its structure may differ.", "known_errors": "At 34 sites r²SCAN's search was repeated with twice the effort and another seed. Of their 60 forms, 49 kept their energy within 0.05 eV. Seven came out lower, by up to 0.4 eV (about 30% of r²SCAN's gap), and four higher, by up to 0.75. Forms in five compositions were relaxed again in cells eight times as large, in r²SCAN at the lower cutoff and with no new search. Some bare vacancies then gave their electrons to the band, and fell by 0.4 to 1.5 eV (30% of r²SCAN's gap or more), so the small cell can hold forms that a film wouldn't. They were all three neutral ones whose filled level lay within 0.3 eV of the conduction edge, three of 13 from there to 0.7, and seven of nine at +1 within 0.6, but none of 13 deeper forms. With electrons kept at the defect, 39 levels moved by 0.05 eV (root mean square; 4% of that gap), and 81 formation energies by 0.06, but 20 others, in which more than five atoms move over 0.5 Å, by 0.18 (15%). At the same structures, 16 r²SCAN levels differed in VASP by 0.04 eV, and 40 formation energies by 0.07 (root mean squares; 3 and 5% of the gap). From each method's conduction edge, 29 levels lay on average 0.57 eV higher in r²SCAN than in the RPA with G₀W₀'s edge, and 0.40 higher in HSE06 (19 and 14% of G₀W₀'s gap). DD-PBE0's and HISS's differed from the RPA's by 2 and 5% of it (root mean squares), though their gaps are 17% wider. Those tests were made before the hydroxyl was searched at −1. With about twice the starts its energy stayed within 0.05 eV at 17 of 24 sites, fell at six, by up to 0.3 eV (about 25% of r²SCAN's gap), and rose at one, by 0.4. A site then also starts from the whole cell's other minima, which lowered about one in eight, by a median of 0.3 eV and up to 1.2. Others may be missed by as much. In cells eight times as large, 20 forms with two electrons trapped beside one H were relaxed again too. Five of the nine whose filled level lay over r²SCAN's conduction edge or within 0.3 eV of it gave them to the band, but none of 11 deeper ones. With their electrons kept, their levels moved by 0.05 eV (root mean square; 3% of r²SCAN's gap). With the hydroxyl, 13 r²SCAN levels differed in VASP by 0.02 eV (2% of the gap), and 11 lay on average 0.57 eV over the RPA's, HSE06's 0.36 over, DD-PBE0's 0.04 under and HISS's 0.06 over (19, 12, 1 and 2% of G₀W₀'s gap). The correction for images puts its whole charge at the H, which by a model of two point charges lowers its level by about 0.02 eV.", "lab_check": "We found no measured thermodynamic level or formation energy of this defect in an amorphous film, so those and their trends with composition are unchecked. r²SCAN and HSE06 make H a shallow donor in crystalline ZnO, In₂O₃ and β-Ga₂O₃, as H or muonium is observed to be, while DD-PBE0 and HISS put its (+1/−1) level 0.3 eV under β-Ga₂O₃'s conduction edge. In dense amorphous InGaZnO₄ each method makes the lowest H⁺ stabler than the lowest H⁻ up to the conduction edge, in all eight cells, and in HSE06 no neutral atom was stable at any of 58 sites, as measured carriers and muons imply. A hydroxyl beside two trapped electrons, which was searched after that check, is stabler than the cell's lowest H⁺ at the edge in one of them in DD-PBE0 and HISS, and in none in r²SCAN or HSE06. With no bar set, H⁻'s filled level there (at the 50 or so sites where it stood out from the valence band) was on average 27% shallower in HSE06 than a measured state that grows with H but may be OH's, and 3 to 6% deeper in HISS and DD-PBE0. Five of hydrogen's harmonic wavenumbers in crystalline ZnO and In₂O₃ were 5.3% from measured ones in r²SCAN (root mean square, with the stretches' anharmonicity taken out), which just misses our bar of 5%. HSE06's gap of amorphous InGaZnO₄ is 21% under measured ones, and DD-PBE0's and HISS's are 8 to 9% over.", "cell": {"atoms": "In48 Ga24 O108", "side_Å": 13.25, "film's_density_g/cm³": 6.44}, "site": "cell 1, site 159, an O that was chosen at random, apart from its cell's others", "cell's_gap_eV": {"r²SCAN": 1.44, "HSE06": 2.44, "DD-PBE0": 3.22, "HISS": 3.4, "HSE06, relaxed": 2.55}, "calculated_static_permittivity_in_the_correction": 14.8, "charges": [{"charge": "+1", "starting_structures": "57, of which 8 went to another place or bonding", "hydrogen_is": "a hydroxyl", "hydrogen": [{"nearest_O_Å": 1.016, "next_O_Å": 1.54, "between_those_O_Å": 2.55, "nearest_O's_metals": "Ga at 1.91 Å (4 O), Ga at 1.95 Å (5 O)", "Bader_charge_e": 0.64}], "from_the_chosen_site_Å": 3.41, "film's_change": {"furthest_move": "Ga by 1.60 Å", "move_over_0.5_Å": "1 Ga, 1 In and 4 O", "bonds_broken": "4 In–O and 1 Ga–O", "bonds_made": "2 In–O and 2 Ga–O"}, "atoms_within_3.5_Å_xyz": "H 0.00 0.00 0.00; O -0.29 0.86 -0.45; O 0.26 -1.25 0.88; Ga -1.13 0.15 -2.01; Ga 1.09 2.24 -0.38; O 0.11 -1.16 -2.33; In 1.50 -0.18 2.20; O 0.95 1.91 1.63; O 2.91 -0.09 0.57; In -1.34 -1.63 2.31; O -2.86 -0.14 -1.49; O -0.45 0.11 3.21; O 2.18 1.54 -1.90; In -1.13 1.99 2.38; Ga -3.32 0.07 0.28; In 1.14 -3.11 0.85; O -2.92 -1.55 1.06", "H's_wavenumbers_cm⁻¹": [2719, 1351, 1006], "formation_energy_eV": {"r²SCAN": -1.24, "HSE06": -1.1, "DD-PBE0": -0.75, "HISS": -0.59, "HSE06, relaxed": -1.02}, "of_which_the_images'_correction_in_r²SCAN_eV": 0.06}, {"charge": "0", "searched_without": "any start from the hydroxyl beside trapped electrons, which with one electron may be a form too, and the lowest", "starting_structures": "2, of which 2 gave electrons to the conduction band", "no_form": "r²SCAN found none here, and the hybrids weren't tried."}, {"charge": "−1", "searched_as": "H⁻ on metal", "starting_structures": "45, of which 6 went to another place or bonding and 19 gave electrons to the conduction band", "hydrogen_is": "H on metal", "hydrogen": [{"nearest_O_Å": 2.463, "its_metals": "Ga at 1.54 Å (3 O)", "Bader_charge_e": -0.36}], "from_the_chosen_site_Å": 2.25, "film's_change": {"furthest_move": "In by 1.20 Å", "move_over_0.5_Å": "1 In, 7 O and 1 Ga", "bonds_broken": "5 In–O and 2 Ga–O", "bonds_made": "5 In–O and 3 Ga–O"}, "atoms_within_3.5_Å_xyz": "H 0.00 0.00 0.00; Ga 1.30 0.80 0.19; O -1.48 1.94 -0.34; O -1.32 0.10 2.16; O 2.36 0.17 -1.15; Ga -2.20 0.51 -1.36; O -2.46 -1.01 -0.40; O 1.95 0.24 1.86; O 0.33 -2.23 -1.58; Ga -1.74 1.75 1.46; O -0.89 0.42 -2.72; In 0.99 -0.63 -2.68; O 1.29 2.65 0.39; In -2.27 -1.71 1.62; O -0.47 -2.89 1.50; In 0.28 -0.14 3.36", "H's_wavenumbers_cm⁻¹": [2038, 722, 679], "highest_filled_Kohn–Sham_level_with_over_8%_on_H,_where_near_or_over_the_valence_edge_eV": {"r²SCAN": -1.0, "HSE06": -1.87, "DD-PBE0": -2.64, "HISS": -2.72, "HSE06, relaxed": -1.96}, "formation_energy_eV": {"r²SCAN": 1.63, "HSE06": 1.58, "DD-PBE0": 1.23, "HISS": 1.2, "HSE06, relaxed": 1.54}, "of_which_the_images'_correction_in_r²SCAN_eV": 0.12}, {"charge": "−1", "searched_as": "a hydroxyl beside two trapped electrons", "starting_structures": "95, of which 64 gave electrons to the conduction band, 9 trapped their charge elsewhere in the film and 5 went to another place or bonding", "hydrogen_is": "a hydroxyl", "hydrogen": [{"nearest_O_Å": 1.009, "next_O_Å": 1.62, "between_those_O_Å": 2.61, "nearest_O's_metals": "Ga at 1.98 Å (3 O), In at 2.28 Å (5 O), In at 2.30 Å (6 O)", "Bader_charge_e": 0.63}], "trapped_electrons": {"of_the_highest_filled_level": "Ga with 3 O has 21% (and gains 0.65 e), In with 4 O has 12% (and gains 0.39 e)", "closest_of_those_metals": "Ga–In at 2.60 Å, against 3.47 in the perfect film"}, "from_the_chosen_site_Å": 3.13, "film's_change": {"furthest_move": "Ga by 1.30 Å", "move_over_0.5_Å": "1 Ga, 3 In and 2 O", "bonds_broken": "4 In–O and 2 Ga–O", "bonds_made": "3 In–O and 1 Ga–O"}, "atoms_within_3.5_Å_xyz": "H 0.00 0.00 0.00; O -0.86 0.44 0.30; O 1.34 -0.46 -0.79; Ga -0.62 2.23 -0.52; In -1.04 -0.27 2.48; In -2.58 -0.85 -0.45; In 0.20 -1.69 -2.22; O -1.53 -0.54 -2.30; O 0.74 -1.46 2.29; O 0.35 1.97 -2.11; O -1.91 -1.95 1.37; O 0.68 2.98 0.73; O -0.35 -3.04 -0.73; In 2.20 1.00 -2.10; Ga 2.90 -1.40 -0.46; In 0.08 -3.04 1.22; O -0.08 1.53 2.96", "H's_wavenumbers_cm⁻¹": [2878, 1198, 1022], "trapped_electrons'_Kohn–Sham_level_eV": {"r²SCAN": 0.04, "HSE06": -0.39, "DD-PBE0": -1.09, "HISS": -0.82, "HSE06, relaxed": -0.67}, "formation_energy_eV": {"r²SCAN": 1.67, "HSE06": 1.62, "DD-PBE0": 1.31, "HISS": 1.56, "HSE06, relaxed": 1.57}, "of_which_the_images'_correction_in_r²SCAN_eV": 0.05, "relaxed_at_+1,_in_r²SCAN_at_the_lower_cutoff": {"over_the_form_given_at_+1_eV": 0.27, "film's_furthest_atom_from_its_first_place_Å": 1.16}}], "level_(+1/−1)_from_the_conduction_edge_eV": {"r²SCAN": 1.43, "HSE06": 1.34, "DD-PBE0": 0.99, "HISS": 0.9, "HSE06, relaxed": 1.28}, "that_level_with_each_form_at_−1_eV": {"searched as H⁻ on metal": {"r²SCAN": 1.43, "HSE06": 1.34, "DD-PBE0": 0.99, "HISS": 0.9, "HSE06, relaxed": 1.28}, "searched as a hydroxyl beside two trapped electrons": {"r²SCAN": 1.45, "HSE06": 1.36, "DD-PBE0": 1.03, "HISS": 1.07, "HSE06, relaxed": 1.29}}, "stable_charge_at_the_conduction_edge,_before_any_hop": {"r²SCAN": "+1", "HSE06": "+1", "DD-PBE0": "+1", "HISS": "+1", "HSE06, relaxed": "+1"}, "those_methods_agree_on_it": true, "notes": ["At charge +1, the film doesn't go back once the defect is undone, but in r²SCAN stays 0.55 eV over where it began.", "In the first form at −1, the film doesn't go back once the defect is undone, but in r²SCAN stays 0.25 eV over where it began.", "In the second form at −1, in r²SCAN, the highest filled level lies over the conduction edge or within 0.3 eV of it, so in a larger cell the band may take its electrons.", "In the second form at −1, a start whose charge was trapped further off, and so doesn't count as this defect's, lay 0.4 eV lower in the search."], "note_on_the_runs": "A run of rough relaxations has up to four, with the time of all and the steps of the longest.", "run_times": ["rough r²SCAN relaxations of a search, in our DFT code, 30 runs (180 to 181 atoms): 54 to 667 s each on 8 vCPUs (AMD EPYC, Intel Xeon).", "relaxations with a learned potential, and not DFT, 2 runs (181 atoms): 5 to 7 s each on one shared H100.", "rough r²SCAN relaxations of a search, in our DFT code, 29 runs (180 to 181 atoms): 126 to 3,058 s each on 4 vCPUs (AMD EPYC, Intel Xeon).", "r²SCAN relaxation and single point, in our DFT code, 5 runs (180 to 181 atoms): 181 to 390 s each on 8 vCPUs (AMD EPYC, Intel Xeon).", "single points in HSE06, DD-PBE0, HISS, with the search for lower states, in our DFT code, 2 runs (181 atoms): 43 to 48 s each on one H100.", "HSE06 relaxation and single point, in our DFT code (181 atoms): 610 s on 16 vCPUs (AMD EPYC).", "r²SCAN force constants by finite differences, in our DFT code, 3 runs (181 atoms): 190 to 594 s each on 8 vCPUs (AMD EPYC, Intel Xeon).", "single points in HSE06, DD-PBE0, HISS, with the search for lower states, in our DFT code (181 atoms): 2,184 s on 16 vCPUs (AMD EPYC).", "HSE06 relaxation and single point, in our DFT code, 2 runs (181 atoms): 24 to 26 s each on one H100.", "the molecule H₂ in each method, in our DFT code (2 atoms): 61 s on one H200.", "rough r²SCAN relaxations of a search, in our DFT code (180 atoms): 18 s on one H200.", "r²SCAN relaxation and single point, in our DFT code (180 atoms): 16 s on one H200.", "single points in HSE06, DD-PBE0, HISS, with the search for lower states, in our DFT code (180 atoms): 48 s on one H200.", "HSE06 relaxation and single point, in our DFT code (180 atoms): 24 s on one H200.", "single points in r²SCAN, HSE06, DD-PBE0, HISS, with the search for lower states, in our DFT code (180 atoms): 141 s on one H200.", "single points in HSE06, with the search for lower states, in our DFT code (180 atoms): 38 s on one H200."]}